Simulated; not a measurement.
{"formula": "CoGa2Se4", "space_group": "I-4", "property": "surface energy and band edges", "of": {"face": "(1 1 0)", "terminations": ["GaSe2, with Se at 1.88 Å beneath it as cut", "Se, with CoGa at 0.08 Å beneath it as cut"]}, "method": {"name": "r²SCAN on a slab", "program": "dft"}, "notes": ["The cut breaks 4.7 Ga–Se (2.42 to 2.43 Å) and 2.3 Co–Se (2.42 Å) bonds per nm², for the two new faces together.", "The slab's two sides differ, so its energy and stress are their means, and any pair of numbers is in the order of the terminations.", "The slab is bare and stoichiometric. A learned potential (PET-OMat) chose its cut.", "The remaining notes are on the crystal's structure and ground state.", "r²SCAN can choose the wrong magnetic order, or give one to a crystal that really has none."], "caution": "Some of these results are doubtful; see the notes after them.", "values": {"mean_surface_energy_J_per_m2": null, "ionisation_energy_eV": null, "electron_affinity_eV": null}, "structure": {"cell": {"a": 5.534, "c": 10.927}, "sites": [["Co", "2a", 0, 0, 0], ["Ga", "2b", 0, 0, 0.5], ["Ga", "2c", 0, 0.5, 0.25], ["Se", "8g", 0.2387, 0.2596, 0.8698]], "relaxed_in": "r²SCAN", "starting_structure": "a calculated one from the Alexandria database", "slab": {"atoms": 70, "thickness_A": 19.6, "surface_cell": {"a": 6.72, "b": 12.95, "gamma": 79.3}}}, "ground_state": {"method": "r²SCAN", "program": "dft", "energy_above_hull_meV_per_atom": 0, "magnetic_order": "antiferromagnetic"}, "notes_on_the_results": {"notes": ["As cut, the slab has an electric field inside, from a polar cut or from charge that passes between its sides, and it wasn't relaxed. Another termination of this face needn't have one. Such a field tilts a slab's levels, and makes its energy depend on its thickness. So its figures are unreliable, and none is given as a value.", "The remaining notes are on the crystal's structure and ground state.", "Without a U, the gap in r²SCAN of a compound with moments on an open d shell can be several times too narrow."], "on_the_method": {"known_error": "None applies, since it gives no value."}}, "run_times": {"this_property": ["The learned potential PET-OMat, first guess at the structure, which DFT may not use (14 atoms): 9 s on 4 vCPUs (Intel Xeon).", "The learned potential PET-OMat, screening and relaxations of candidate slabs, 6 runs: from 59 s (at most 96 atoms, 1 face) to 6.9 min (at most 96 atoms, 13 faces) on 16 vCPUs, summing to 14 min.", "r²SCAN single point, 22 runs (spin-polarised): from 9 s (14 atoms, 32 k-points) to 15 min (42 atoms, 60 k-points, cell with vacuum) on 16 vCPUs, summing to 91 min.", "r²SCAN relaxation in a fixed cell, 2 runs (4 k-points, spin-polarised, cell with vacuum): 3.0 min (56 atoms, 6 steps) and 3.3 min (84 atoms, 7 steps) on 16 vCPUs (AMD EPYC).", "r²SCAN single point with band energies (84 atoms, 9 k-points, bands at 14 k-points, spin-polarised, cell with vacuum): 7.8 min on 16 vCPUs (AMD EPYC).", "r²SCAN single point with band energies (14 atoms, 24 k-points, bands at 1 k-point, spin-polarised): 36 s on 4 vCPUs (Intel Xeon).", "HSE06 single point with band energies (14 atoms, 24 k-points, bands at 5 k-points, spin-polarised): 98 s on 16 vCPUs (AMD EPYC).", "HSE06 single point (56 atoms, 4 k-points, spin-polarised, cell with vacuum): 13 min on 16 vCPUs (AMD EPYC).", "Together these used 36 vCPU-hours.", "These runs were for 6 cuts of its faces together."]}}